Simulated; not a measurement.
{"title": "Selective deposition: a molecule's loss from a full layer of Hacac [acetylacetone (enol)] on amorphous HfO₂ with 6.7 OH per nm², by H₂O [water]", "notation": "A star marks what is bound to the surface. Where an atom or a bond is called the face's, it may be the layer's.", "scope": "Only a few sorts of loss were searched, and “the by-product” is whatever leaves the layer. No other isomer of what leaves was searched.", "series": [{"series": "Selective deposition: a molecule's loss from a layer of Hacac [acetylacetone (enol)] on each surface, by H₂O [water]", "what_changes": "the surface"}, {"series": "Selective deposition: a molecule's loss from a layer of each inhibitor on amorphous HfO₂ with 6.7 OH per nm², by H₂O [water]", "what_changes": "the inhibitor"}, {"series": "Selective deposition: a molecule's loss from a layer of Hacac [acetylacetone (enol)] on amorphous HfO₂ with 6.7 OH per nm², by each co-reactant", "what_changes": "the co-reactant"}], "method": {"slab": "The slab was cut from a glass that the learned potential PET-MAD-S 1.6 quenched from the melt, and that r²SCAN+rVV10 relaxed to zero stress. Its lower part is held, and carries three split water molecules. That potential placed the water, and annealed the slab, and r²SCAN+rVV10 then chose among several forms. It carries a layer of C₅H₇O₂ from Hacac, held by O–Hf bonds, in place of some of the face's OH (Hacac + OH* → C₅H₇O₂* + H₂O), with 4 in the cell, or 3.3 per nm². Learned potentials proposed that packing, and it's full by our own criterion. For each sort of loss up to three molecules were tried, from the half that the potential finds better held (or the nearest pairs, for a disulfide), and the easiest is given. A weaker one may go sooner, and the last ones later. For this record DFT relaxed all but the 49 held atoms of the slab's 153 (Hf₂₈C₂₀H₃₈O₆₇), in a periodic cell of 11.05 by 10.82 Å at 92° (1.19 nm²) that is 32.5 Å high.", "dft": "Plane-wave PAW DFT, with a cutoff of 540 eV (around which the plane waves fade out), the Γ point alone, Gaussian smearing of 0.01 eV and a dipole correction. Each gas is one molecule in a box, at the same cutoff. Structures were converged on r²SCAN+rVV10's own forces, to 0.03 eV/Å unless a doubt says otherwise, by our optimiser, in which a learned potential only chooses the next point. Each energy is then a single point with a search for lower electronic states, magnetic ones included. The values in HSE06-D3(BJ), optB88-vdW, rev-vdW-DF2 and ωB97M-V are such single points on r²SCAN+rVV10's structures, and not those methods' own minima or saddles.", "search_for_poses": "The bound state is the lowest unreacted one that the searches for reactions met, so only places near the reacting sites were tried.", "search_for_reactions": "The sorts of reaction were chosen by rule, from the molecule's groups and the face's sites. Each was searched with the potential PET-MAD (PET-MAD-S 1.6, learned from r²SCAN without spin), with D3(BJ) added, from many docked starts at a few sites of each kind, by climbing from half-made bonds and by driving them. DFT followed the likeliest paths of the likeliest sorts, going by their tops and by how firmly their products are held. A product is its own path's, where one was joined, and a lower one may lie at another site. No barrier was searched for between the gas, the bound state and a path's own start. A lower path, or another reaction altogether, may exist.", "warnings": "The optimiser's points go through the program's interface for dynamics, which can warn of a trajectory's energy whenever the search jumps to an unrelated structure. A real change of electronic state at a given structure shows against its single point, and is then listed as a doubt.", "states": "All of these are r²SCAN+rVV10's, unless a key names another method. An atom's number is its place in the cell, and a bonded neighbour is any atom within about 1.3 times the sum of the covalent radii, which at a saddle can be a mere contact. An imaginary wavenumber is from DFT's curvature along a direction that the optimiser's model gave, so its size is a lower limit. A slab's gap and edges are those of the whole thin slab at its k-points, surface states and underside included, so they aren't the material's own. Where a molecule has no bound empty level, its LUMO is a state of its box. The dipole is the whole cell's, and is positive where its positive end is on top. Positions are those of the molecule and the atoms that hold it, with the vacuum along +z."}, "known_errors": ["This method's transition states missed our check against measurements: r²SCAN+rVV10 put 18 of 19, mostly of small molecules on silicon and metals, lower against the gas than experiments do, and was off by 0.38 eV on average (76% of their mean size, or 3.7 decades in a rate at 250 °C), and rev-vdW-DF2 by 0.30 eV (59%). A second check judged r²SCAN+rVV10's mean errors by pass marks that we fixed beforehand. Its measurements are mostly of small molecules, and its desorptions mostly of weakly bound ones, near 200 K. The 55 free-energy barriers to desorption from metals were 22% off, mostly too high, which passes, but is no better than guessing one value for all (rev-vdW-DF2 was 30% off, mostly too low, and misses). Without Au and Ag r²SCAN+rVV10's error is 32%, which would miss. The 31 on bare oxides and graphite were 18% off, which passes (rev-vdW-DF2 was 29% off, and misses). The 20 prefactors of desorption were 1.5 decades off, mostly too high, which only just passes, but is no better than guessing one value for all. The 16 free-energy barriers to a first reaction on metals were 26% off, mostly too low, which misses (rev-vdW-DF2 was 26% off, mostly too low, and misses). The 14 free-energy barriers to a layer's decomposition on metals were 51% off, mostly too high, which misses, and is no better than guessing one value for all (rev-vdW-DF2 was 50% off, and misses). The worst was four times too high, in a perfect layer that left its fragments no free site, and 3 more layers gave no value. The 10 chances that a precursor reacts at a collision were 4.2 decades off, too high in 8, which misses, and is no better than guessing one value for all (rev-vdW-DF2 was 4.0 decades off, too high in 8, and misses). About half of those references are our estimates from the dose that saturates a face, whereas the calculation is for its best site. The 12 chances that H₂ or CH₄ reacts at a collision with a metal were 1.6 decades off, too high in 12, which passes (rev-vdW-DF2 was 1.0 decades off, too high in 10, and passes). The 43 full layers' densities were 27% off, which misses. On metals the outcome was right for 42 of 43 molecules that react on heating, and 18 of 27 that leave whole, which misses. Another 5 of its slowest cases hadn't ended. No rate was checked for a precursor of Mo, Ru or Hf, on a native oxide, or for any precursor on a layer.", "Outside the rates, energies are electronic ones, extrapolated to no smearing, with no zero-point, thermal or entropy terms and no spin–orbit coupling. They hold for this slab and coverage, and the slab's size wasn't varied for this case.", "The layer is one small, perfect patch, and its neighbours' rearranging adds noise to every energy. A molecule beside a gap, a step or an earlier loss may go much sooner. One that has made further bonds to the face or to its neighbours, which this layer leaves out, may go much later.", "These are calculated steps on ideal slabs, and no forecast of whether or where a film grows, even where the methods agree. A rule that we built on such steps called 22 of 50 published cases of selective deposition rightly (44%), where always saying “no selectivity” gets 25."], "doubts": ["This is one patch of 1.2 nm² of one glass, whose sites differ from each other and from other patches'.", "Some of these results are doubtful; see the notes after them."], "binding": {"value": {"quantity": "adsorption energy, which is negative where it binds. With its sign turned it's the barrier to desorption, if none lies in the way of adsorption", "eV": {"r²SCAN+rVV10": -0.92, "HSE06-D3(BJ)": -0.8, "optB88-vdW": -0.89, "rev-vdW-DF2": -0.8, "ωB97M-V": -0.91}, "agreement": "The slab's 5 methods with dispersion agree on the sign, and span 0.12 eV, or 13% of r²SCAN+rVV10's value."}, "held_by": "1 bond between its O and the face's Hf and 2 hydrogen bonds between its H and the face's O", "shortest_distances_Å": {"its O to the face's Hf": 2.64, "its H to the face's O": 1.96}, "states": {"the surface alone": {"bonded_neighbours_Å": {"Hf78": "O51 2.04, O65 2.05, O77 2.12, O53 2.13, O75 2.13, O94 2.18, O80 2.41"}, "bader_charges_e": {"Hf78": 2.69}, "gap_eV": {"r²SCAN+rVV10": 2.54, "HSE06-D3(BJ)": 3.55}, "band_edges_from_the_vacuum_eV": {"r²SCAN+rVV10": {"highest_filled": -4.27, "lowest_empty": -1.74}, "HSE06-D3(BJ)": {"highest_filled": -4.88, "lowest_empty": -1.33}}, "dipole_e_Å": 1.53}, "the free molecule": {"bonded_neighbours_Å": {"O154": "H155 0.96, H156 0.96", "H155": "O154 0.96"}, "bader_charges_e": {"O154": -1.13, "H155": 0.57}, "homo_lumo_gap_eV": {"r²SCAN+rVV10": 7.22, "HSE06-D3(BJ)": 7.97}}, "the bound molecule": {"bonded_neighbours_Å": {"Hf78": "8 O at 2.05 to 2.64", "O154": "H156 0.97, H155 0.97, Hf78 2.64", "H155": "O154 0.97"}, "bader_charges_e": {"Hf78": 2.71, "O154": -1.23, "H155": 0.61, "sum over the atoms from the gas": -0.01}, "gap_eV": {"r²SCAN+rVV10": 2.52, "HSE06-D3(BJ)": 3.54}, "dipole_e_Å": 1.56}}, "vibrations": {"method": "r²SCAN+rVV10, harmonic, with imaginary wavenumbers written as negative", "moving_atoms": "H2O2", "zero_point_energy_less_the_reactants_eV": 0.1, "wavenumbers_per_cm": [3652, 3565, 1610, 674, 598, 574, 479, 448, 377, 184, 149, 143]}, "positions_Å": "Hf78 1.83 3.30 15.10; O154 0.24 2.78 17.15; H155 0.03 3.73 17.12; H156 -0.59 2.30 17.02"}, "reactions": [{"sort": "the group's replacement by the co-reactant", "equation": "C₅H₇O₂* + H₂O → Hacac + OH*", "outcome": "DFT's search first gave no path. All the structures that it had calculated, on any proposed path, were then linked to their near neighbours. The top that is given is the highest structure on the lowest such chain from the whole molecule to a product of this sort, perhaps at another site. That product is the one given on the surface. Any doubts or notes on a saddle or a path are the first search's. The by-product was then taken away and the rest relaxed by DFT, with no saddle for its leaving searched for.", "doubts": ["Its top is the highest structure on the lowest way through all that DFT's search calculated, and may be no true saddle.", "Some of these results are doubtful; see the notes after them."], "values": [{"quantity": "barrier, from the bound molecule to the approximate top", "eV": {"r²SCAN+rVV10": 1.36, "HSE06-D3(BJ)": 1.32, "optB88-vdW": 1.31, "rev-vdW-DF2": 1.28, "ωB97M-V": 1.38}, "agreement": "The slab's 5 methods with dispersion span 0.10 eV, or 7% of r²SCAN+rVV10's value."}, {"quantity": "energy of the approximate top, from the reactants apart", "eV": {"r²SCAN+rVV10": 0.44, "HSE06-D3(BJ)": 0.53, "optB88-vdW": 0.42, "rev-vdW-DF2": 0.48, "ωB97M-V": 0.47}, "agreement": "The slab's 5 methods with dispersion agree on the sign, and span 0.11 eV, or 25% of r²SCAN+rVV10's value."}, {"quantity": "reaction energy with all the products on the surface, from the reactants apart", "eV": {"r²SCAN+rVV10": 0.06, "HSE06-D3(BJ)": 0.06, "optB88-vdW": 0.05, "rev-vdW-DF2": 0.11, "ωB97M-V": 0.07}, "agreement": "The slab's 5 methods with dispersion agree on the sign, and span 0.06 eV, about a value near zero."}, {"quantity": "reaction energy with the by-product in the gas, from the reactants apart", "eV": {"r²SCAN+rVV10": 0.71, "HSE06-D3(BJ)": 0.75, "optB88-vdW": 0.79, "rev-vdW-DF2": 0.59, "ωB97M-V": 0.8}, "agreement": "The slab's 5 methods with dispersion agree on the sign, and span 0.21 eV, or 30% of r²SCAN+rVV10's value."}, {"quantity": "desorption energy of the by-product, which includes the surface's relaxation afterwards, with no barrier searched for", "eV": {"r²SCAN+rVV10": 0.65, "HSE06-D3(BJ)": 0.69, "optB88-vdW": 0.74, "rev-vdW-DF2": 0.48, "ωB97M-V": 0.73}, "agreement": "The slab's 5 methods with dispersion agree on the sign, and span 0.26 eV, or 40% of r²SCAN+rVV10's value."}], "states": [{"state": "the approximate top", "lengths_Å": {"H155–O100": 1.9, "O154–Hf55": 2.36, "O154–H155": 0.97, "O100–Hf55": 2.46, "O104–Hf55": 2.23}, "bonded_neighbours_Å": {"Hf55": "8 O at 2.01 to 2.46", "O100": "C99 1.26, Hf55 2.46", "O104": "C102 1.27, Hf55 2.23", "O154": "H155 0.97, H156 0.99, Hf55 2.36", "H155": "O154 0.97"}, "bader_charges_e": {"Hf55": 2.78, "O100": -1.25, "O104": -1.27, "O154": -1.23, "H155": 0.6}, "gap_eV": {"r²SCAN+rVV10": 2.67, "HSE06-D3(BJ)": 3.69}, "dipole_e_Å": 1.48}, {"state": "the products together on the surface", "bonded_neighbours_Å": {"Hf55": "O154 1.99, O80 2.01, O72 2.02, O70 2.13, O92 2.18, O94 2.22", "O100": "H155 1.00, C99 1.32", "O104": "C102 1.25", "O154": "H156 0.96, Hf55 1.99", "H155": "O100 1.00"}, "bader_charges_e": {"Hf55": 2.75, "O100": -1.21, "O104": -1.23, "O154": -1.27, "H155": 0.66}, "gap_eV": {"r²SCAN+rVV10": 2.66, "HSE06-D3(BJ)": 3.7}, "dipole_e_Å": 1.31}, {"state": "the product without its by-product", "bonded_neighbours_Å": {"Hf55": "O80 2.00, O154 2.02, O72 2.03, O70 2.11, O92 2.24, O118 2.43, O94 2.53", "O154": "H156 0.96, Hf55 2.02"}, "bader_charges_e": {"Hf55": 2.74, "O154": -1.25}, "gap_eV": {"r²SCAN+rVV10": 2.78, "HSE06-D3(BJ)": 3.82}, "dipole_e_Å": 1.25}], "positions_Å": {"the approximate top": "Hf55 4.04 5.12 17.31; Hf64 2.52 -0.72 14.70; Hf74 4.69 1.76 15.94; O94 2.97 3.14 16.92; H95 2.57 2.87 17.76; C99 3.68 6.74 20.34; O100 4.35 6.53 19.30; C102 2.28 4.76 20.09; O104 2.86 4.34 19.04; C126 1.11 -0.23 18.04; C127 2.49 0.31 17.94; O128 3.14 0.18 16.84; C129 3.03 0.93 19.07; C130 4.31 1.51 19.12; C131 4.88 1.96 20.44; O132 5.04 1.66 18.11; H133 0.70 -0.09 19.04; H134 1.10 -1.28 17.75; H135 0.47 0.26 17.29; H136 2.44 0.92 19.98; H137 5.25 2.98 20.32; H138 4.15 1.91 21.24; H139 5.73 1.32 20.68; O154 5.85 4.71 18.76; H155 5.97 5.53 19.26; H156 6.64 4.64 18.17", "the product without its by-product": "Hf55 4.45 5.33 16.81; Hf64 2.23 10.11 14.71; O70 5.38 6.95 15.85; O72 5.52 3.64 16.48; Hf74 4.68 1.73 15.95; O80 3.26 5.29 15.21; O92 2.81 6.79 17.23; O94 3.05 3.23 16.92; H95 2.71 3.00 17.79; O118 6.82 5.66 17.25; C126 1.21 -0.27 18.08; C127 2.57 0.30 17.97; O128 3.20 0.16 16.85; C129 3.11 0.94 19.08; C130 4.42 1.47 19.12; C131 4.98 1.91 20.44; O132 5.14 1.60 18.10; H133 0.83 -0.20 19.09; H134 1.20 -1.30 17.71; H135 0.53 0.26 17.39; H136 2.54 0.93 19.99; H137 4.81 2.99 20.54; H138 4.51 1.40 21.28; H139 6.06 1.75 20.44; O154 4.34 5.20 18.82; H156 3.54 5.47 19.28"}, "notes_on_the_results": {"doubts": ["Its top has no imaginary vibration among the atoms that were moved, so it's very flat, or needs more of the face to move."]}}], "rates": {"about": "Rates are by transition-state theory, from each named method's energies on r²SCAN+rVV10's structures, with a value for each temperature. The spread is the range of the methods' logarithms. rev-vdW-DF2 and optB88-vdW are close kin, so their agreement shows little. Gases are ideal, with their translation, rigid rotation, symmetry number and spin. Calculated vibrations are r²SCAN+rVV10's harmonic ones, of the whole molecule and of the surface's light atoms that it engages. A small imaginary one counts as real, and any under 50 cm⁻¹ is raised to that. Every site is taken to cover 0.2 nm², to match the calculated one, to ignore its neighbours and to trap each molecule that strikes it while it's empty. Desorption follows from that by detailed balance. “At once” marks a constant over kT/h, about 10¹³ s⁻¹, where this theory fails and no spread is given. A reaction's rate is how fast an unreacted site is converted for good, if that were its only reaction. A layer's group that leaves as a molecule counts as lost only once it's in the gas. The rate includes the wait for a molecule, so it can't exceed the collisions, and methods that all reach that limit may still differ on the barrier. Tunnelling, other conformers and a weakly bound molecule's free gliding are left out, so the spread isn't the whole error. These are single steps on an ideal face, and not rates of growth. Where a top has no imaginary vibration, its softest one is taken as the reaction's.", "celsius": [150, 250, 350, 450], "gas_pressure_Pa": 10, "log10_collisions_with_a_site_per_second": [4.8, 4.7, 4.7, 4.7], "the_whole_molecule": {"vibrations": "calculated", "entropy_of_adsorption_J_per_mol_K_at_250_C_and_1_bar": -145, "desorption": {"log10_prefactor_per_second_at_250_C": 16.1, "arrhenius_activation_energy_eV_at_250_C": {"r²SCAN+rVV10": 0.81, "rev-vdW-DF2": 0.69, "optB88-vdW": 0.78, "HSE06-D3(BJ)": 0.69, "ωB97M-V": 0.8}, "log10_rate_constant_per_second": {"r²SCAN+rVV10": [6.4, 8.3, 9.5, 10.4], "rev-vdW-DF2": [7.9, 9.5, 10.5, 11.3], "optB88-vdW": [6.8, 8.6, 9.8, 10.6], "HSE06-D3(BJ)": [7.9, 9.5, 10.5, 11.3], "ωB97M-V": [6.5, 8.4, 9.6, 10.5], "spread": [1.5, 1.2, 1.0, 0.9]}}, "log10_share_of_sites_taken_if_it_did_not_react": {"r²SCAN+rVV10": [-1.6, -3.5, -4.8, -5.7], "rev-vdW-DF2": [-3.1, -4.7, -5.8, -6.6], "optB88-vdW": [-2.0, -3.8, -5.1, -5.9], "HSE06-D3(BJ)": [-3.1, -4.8, -5.8, -6.6], "ωB97M-V": [-1.8, -3.6, -4.9, -5.8], "spread": [1.5, 1.3, 1.0, 0.9]}}, "reactions": [{"equation": "C₅H₇O₂* + H₂O → Hacac + OH*", "note": "An approximate top stands in for its transition state, so its rate is rough.", "vibrations": "calculated", "over_its_transition_state_from_the_bound_molecule": {"log10_prefactor_per_second_at_250_C": 12.9, "arrhenius_activation_energy_eV_at_250_C": {"r²SCAN+rVV10": 1.37, "rev-vdW-DF2": 1.29, "optB88-vdW": 1.32, "HSE06-D3(BJ)": 1.33, "ωB97M-V": 1.39}, "log10_rate_constant_per_second": {"r²SCAN+rVV10": [-3.4, -0.3, 1.8, 3.4], "rev-vdW-DF2": [-2.5, 0.5, 2.5, 3.9], "optB88-vdW": [-2.8, 0.2, 2.2, 3.7], "HSE06-D3(BJ)": [-2.9, 0.1, 2.1, 3.6], "ωB97M-V": [-3.7, -0.5, 1.6, 3.2], "spread": [1.2, 1.0, 0.9, 0.7]}}, "log10_reverse_rate_constant_per_second": {"r²SCAN+rVV10": [6.8, 7.7, 8.4, 8.9], "rev-vdW-DF2": [6.9, 7.9, 8.5, 8.9], "optB88-vdW": [6.9, 7.9, 8.5, 8.9], "HSE06-D3(BJ)": [5.8, 6.9, 7.7, 8.3], "ωB97M-V": [6.5, 7.5, 8.2, 8.7], "spread": [1.1, 1.0, 0.8, 0.6]}, "desorption_of_its_by_product": {"log10_prefactor_per_second_at_250_C": 16.9, "arrhenius_activation_energy_eV_at_250_C": {"r²SCAN+rVV10": 0.54, "optB88-vdW": 0.63, "HSE06-D3(BJ)": 0.58, "ωB97M-V": 0.61}, "log10_rate_constant_per_second": {"r²SCAN+rVV10": [10.5, 11.7, 12.6, 13.1], "rev-vdW-DF2": [12.6, "at once", "at once", "at once"], "optB88-vdW": [9.5, 10.9, 11.9, 12.5], "HSE06-D3(BJ)": [10.1, 11.4, 12.3, 12.9], "ωB97M-V": [9.6, 11.0, 12.0, 12.6], "spread": [3.1, null, null, null]}}, "log10_chance_that_a_colliding_molecule_reacts_before_it_leaves": {"r²SCAN+rVV10": [-9.8, -8.6, -7.7, -7.0], "rev-vdW-DF2": [-10.3, -9.0, -8.1, -7.3], "optB88-vdW": [-9.6, -8.4, -7.5, -6.9], "HSE06-D3(BJ)": [-10.8, -9.4, -8.4, -7.6], "ωB97M-V": [-10.2, -8.9, -8.0, -7.3], "spread": [1.2, 1.0, 0.9, 0.7]}, "log10_rate_per_site_per_second": {"r²SCAN+rVV10": [-5.0, -3.8, -3.0, -2.4], "rev-vdW-DF2": [-5.6, -4.3, -3.4, -2.7], "optB88-vdW": [-4.8, -3.6, -2.8, -2.2], "HSE06-D3(BJ)": [-6.1, -4.7, -3.7, -3.0], "ωB97M-V": [-5.4, -4.2, -3.3, -2.6], "spread": [1.3, 1.1, 0.9, 0.8]}}]}, "notes_on_the_results": {"doubts": ["The layer is crowded, in that its weakest molecule gains 0.4 eV less than a lone one in r²SCAN+rVV10. Any one molecule's loss can relieve that, so a fast loss may only thin the layer.", "Some states of C₅H₇O₂* + H₂O → Hacac + OH* were found at another of the layer's molecules than its first path, so the atoms that are listed for those may be a bystander's."]}, "run_times": ["r²SCAN+rVV10 relaxation, with the learned potential PET-MAD choosing the steps, 8 runs (141 to 156 atoms): 60 to 469 s each on 16 vCPUs (AMD EPYC, Intel Xeon).", "r²SCAN+rVV10 single point, with a search for lower electronic states, 10 runs (141 to 156 atoms): 121 to 723 s each on 16 vCPUs (AMD EPYC, Intel Xeon).", "r²SCAN+rVV10 relaxation of a molecule in the DFT code, with the learned potential PET-MAD choosing the steps, 2 runs (3 to 15 atoms): 14 to 55 s each on 8 vCPUs (AMD EPYC).", "r²SCAN+rVV10 single point of a molecule in the DFT code, with a search for lower electronic states, 2 runs (3 to 15 atoms): 15 to 41 s each on 8 vCPUs (AMD EPYC).", "search for the step's paths with the learned potential PET-MAD and D3(BJ) (156 atoms): 9,031 s on 32 vCPUs (AMD EPYC).", "r²SCAN+rVV10 search for saddles and their ends in the DFT code, with the learned potential PET-MAD choosing the steps (156 atoms): 13,201 s on 16 vCPUs (AMD EPYC).", "search for the lowest product with the learned potential PET-MAD and D3(BJ) (156 atoms): 723 s on 32 vCPUs (AMD EPYC).", "r²SCAN+rVV10 search near a path's top in the DFT code, with the learned potential PET-MAD choosing the steps (156 atoms): 1,030 s on 16 vCPUs (AMD EPYC).", "rev-vdW-DF2 single point, with a search for lower electronic states, 7 runs (141 to 156 atoms): 65 to 215 s each on 16 vCPUs (AMD EPYC, Intel Xeon).", "optB88-vdW single point, with a search for lower electronic states, 7 runs (141 to 156 atoms): 68 to 223 s each on 16 vCPUs (AMD EPYC, Intel Xeon).", "HSE06-D3(BJ) single point, with a search for lower electronic states, 4 runs (141 to 156 atoms): 21 to 25 s each on one H200.", "ωB97M-V single point, with a search for lower electronic states, 4 runs (141 to 156 atoms): 43 to 54 s each on one H200.", "anneals by molecular dynamics, and relaxations with a learned potential, and not DFT (141 atoms): 56 s on one shared H100.", "rev-vdW-DF2 single point of a molecule in the DFT code, with a search for lower electronic states, 2 runs (3 to 15 atoms): 9 to 37 s each on 8 vCPUs (AMD EPYC).", "optB88-vdW single point of a molecule in the DFT code, with a search for lower electronic states, 2 runs (3 to 15 atoms): 16 to 38 s each on 8 vCPUs (AMD EPYC).", "HSE06-D3(BJ) single point of a molecule in the DFT code, with a search for lower electronic states, 2 runs (3 to 15 atoms): 10 to 51 s each on 8 vCPUs (AMD EPYC).", "ωB97M-V single point of a molecule in the DFT code, with a search for lower electronic states, 2 runs (3 to 15 atoms): 44 to 128 s each on 8 vCPUs (AMD EPYC).", "r²SCAN+rVV10 force constants by finite differences in the DFT code, 18 runs (141 to 156 atoms): 148 to 1,896 s each on 16 vCPUs (AMD EPYC, Intel Xeon).", "r²SCAN+rVV10 force constants by finite differences in the DFT code, 2 runs (3 to 15 atoms): 57 to 510 s each on 8 vCPUs (AMD EPYC).", "HSE06-D3(BJ) single point, with a search for lower electronic states, 3 runs (141 to 156 atoms): 468 to 1,929 s each on 16 vCPUs (AMD EPYC, Intel Xeon).", "ωB97M-V single point, with a search for lower electronic states, 3 runs (141 to 156 atoms): 2,129 to 2,511 s each on 16 vCPUs (AMD EPYC, Intel Xeon)."]}